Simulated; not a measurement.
{"formula": "Tl2Cu2SnS4", "space_group": "Ibam", "property": "relaxed structure and ground state", "method": {"name": "BEEF-vdW", "program": "VASP 6.6.1", "in_general": "The crystal is relaxed with density functional theory in VASP, a plane-wave PAW code, using BEEF-vdW, a nonlocal van der Waals functional that was trained on molecules, solids and surfaces, with spin. DFT starts from a learned potential's guess (PET-MAD or PET-OMat) where that lies near the starting structure, and from the starting structure too where the guess goes far. A few collinear magnetic orders are tried wherever a moment survives, and the relaxation keeps the starting symmetry unless such an order lowers it. All this is at 0 K, for perfectly ordered crystals, without zero-point energy, spin–orbit coupling or a Hubbard U. VASP gives the energies, forces and stresses, and our own optimiser moves the atoms and the cell, with the stress corrected for the finite cutoff.", "caveats": ["Spin–orbit coupling, which is left out, may narrow or close this gap. In our tests on 202 insulators with thallium, pooled over methods from PBE and r²SCAN to hybrids and G₀W₀, it took 0.15 eV off the gap in the median, and up to 1.0."]}, "values": {"volume_Å3_per_atom": 24.47, "density_g_per_cm3": 5.9, "formation_energy_eV_per_atom": -0.351, "band_gap_eV": 0.55, "least_direct_gap_eV": 0.78, "magnetic_order": "none"}, "structure": {"cell": {"a": 5.463, "b": 11.64, "c": 13.852}, "sites": [["Tl", "8j", 0.2323, 0.3803, 0], ["Cu", "8g", 0, 0.2847, 0.25], ["Sn", "4a", 0, 0, 0.25], ["S", "16k", 0.2289, 0.1301, 0.145]], "relaxed_in": "BEEF-vdW", "starting_structure": "a measured one from the Crystallography Open Database", "before_relaxation": {"space_group": "Ibam", "cell": {"a": 5.379, "b": 11.268, "c": 13.413}, "sites": [["Tl", "8j", 0.2345, 0.3784, 0], ["Cu", "8g", 0, 0.2809, 0.25], ["Sn", "4a", 0, 0, 0.25], ["S", "16k", 0.2309, 0.1283, 0.1415]]}}, "measured": ["Measured at 175 K: a = 5.379 Å, b = 11.268 Å and c = 13.413 Å (McGuire et al., Chemistry of Materials, 2005; COD 4000522). The relaxed volume is 8.3% larger. In the measured cell, the relaxed fractional coordinates put every atom within 0.06 Å of its measured place."], "notes_on_the_results": {"notes": ["Relaxed Tl₂Cu₂SnS₄: space group Ibam, 18 atoms in the primitive cell, 24.47 Å³ per atom, 5.90 g/cm³", "Neighbours: Tl has 8 S (2 at 3.38, 2 at 3.41 and 4 at 3.54 Å) and 1 Tl at 3.77 Å [TlS₈ cube]. Cu has 4 S (2 at 2.30 and 2 at 2.63 Å, the nearest two 129° apart) and 2 Cu at 2.85 Å [CuS₄ tetrahedron, uneven bonds, angles 94 to 129°]. Sn has 4 S at 2.44 Å [SnS₄ tetrahedron, angles 103 to 118°]. S has 2 Cu at 2.30 and 2.63 Å, 1 Sn at 2.44 Å and 4 Tl (1 at 3.38, 1 at 3.41 and 2 at 3.54 Å). The shortest Cu–Sn distance is 3.31 Å and Tl–Cu 3.85 Å.", "Formation energy: −0.351 eV per atom, from hcp Tl (space group P6_3/mmc), fcc Cu (space group Fm-3m), grey Sn (space group Fd-3m) and orthorhombic S₈ (space group Fddd).", "Magnetism: no moments survive from a start with parallel spins.", "Band gap (BEEF-vdW): 0.55 eV, indirect, from a point near k = (0.36, 0, 0) to Γ. The least direct gap is 0.78 eV, at Γ. Spin–orbit coupling, which is left out, may narrow or close this gap. In our tests on 202 insulators with thallium, pooled over methods from PBE and r²SCAN to hybrids and G₀W₀, it took 0.15 eV off the gap in the median, and up to 1.0. Here k is in the reciprocal axes of the conventional cell."]}, "run_times": {"this_calculation": ["VASP, BEEF-vdW single point, 2 runs (18 atoms): 2.8 min (96 k-points) and 4.4 min (12 k-points, spin-polarised, light settings) on 32 vCPUs (AMD EPYC).", "The learned potential PET-OMat, finite-difference Hessian to precondition DFT's relaxation, 2 runs (18 atoms): 10 to 14 s each on 4 vCPUs.", "VASP, BEEF-vdW relaxation, 2 runs (18 atoms): 6.6 min (24 k-points, 5 steps) and 10 min (72 k-points, 4 steps) on 32 vCPUs (AMD EPYC).", "VASP, BEEF-vdW single point with band energies (18 atoms, 72 k-points, bands at 83 k-points): 9.4 min on 32 vCPUs (AMD EPYC).", "Together these used 18 vCPU-hours."]}}